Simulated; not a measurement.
{"formula": "SrRhPdBi2", "space_group": "P2_1/m", "property": "surface energy and work function", "of": {"face": "(0 1 0)", "termination": "SrRhPdBi2, with SrRhPdBi2 at 2.35 Å beneath it as cut"}, "method": {"name": "r²SCAN+rVV10 on a slab", "program": "dft", "known_error": "In our r²SCAN tests, work functions were 0.2 eV too low on average and up to 0.7 (37 faces of 16 crystals), and five elements' mean surface energies within 21% of measurement; compounds' are untested."}, "notes": ["The surface stress is rough: in our test on one face of a metal, it went from 0.8 to 1.9 N/m with the mesh and the thickness.", "The cut breaks 11.5 Sr–Bi (3.57 to 3.69 Å), 7.6 Sr–Pd (3.62 to 3.67 Å), 3.8 Bi–Bi (3.38 Å), 3.8 Pd–Bi (2.79 Å), 3.8 Rh–Bi (2.69 Å), 3.8 Sr–Rh (3.49 Å) and 1.9 Rh–Rh (2.99 Å) bonds per nm², for the two new faces together.", "The slab is bare and stoichiometric. A learned potential (PET-OMat) chose its cut and starting positions, from which r²SCAN+rVV10 relaxed it, with its middle held. A reconstruction may have been missed, and no other thickness was tried.", "The values leave out spin–orbit coupling."], "values": {"surface_energy_J_per_m2": 0.85, "work_function_eV": 3.88, "tensile_surface_stress_averaged_over_directions_N_per_m": 1.7, "outer_atoms_move_out_from_slab_middle_A": {"Sr": -0.19, "Rh": -0.4, "Pd": -0.18, "Bi": 0.24}}, "structure": {"cell": {"a": 4.847, "b": 4.697, "c": 10.801, "beta": 92.15}, "sites": [["Sr", "2e", 0.2371, 0.25, 0.2377], ["Rh", "2e", 0.8091, 0.25, 1.0014], ["Pd", "2e", 0.26, 0.25, 0.6358], ["Bi", "2e", 0.2913, 0.25, 0.8866], ["Bi", "2e", 0.7503, 0.25, 0.5031]], "relaxed_in": "r²SCAN+rVV10", "starting_structure": "a calculated one, made by putting other elements into a structure from the Materials Project or the Crystallography Open Database and relaxing it with the learned potential PET-OMat", "slab": {"atoms": 30, "thickness_A": 14.1, "surface_cell": {"a": 4.85, "b": 10.8, "gamma": 92.2}}}, "ground_state": {"method": "r²SCAN+rVV10", "program": "dft", "energy_above_hull_meV_per_atom": 27, "magnetic_order": "none"}, "run_times": {"this_property": ["The learned potential PET-OMat, first guess at the structure, which DFT may not use (10 atoms): 11 s on 4 vCPUs (AMD EPYC).", "The learned potential PET-OMat, screening and relaxations of candidate slabs, 3 runs (at most 112 atoms): from 52 s (1 face) to 5.2 min (15 faces) on 16 vCPUs, summing to 7.1 min.", "r²SCAN+rVV10 relaxation in a fixed cell, 4 runs (cell with vacuum): from 34 s (10 atoms, 64 k-points, 4 steps) to 3.4 min (30 atoms, 32 k-points, 6 steps) on 16 vCPUs (Intel Xeon), summing to 6.2 min.", "r²SCAN+rVV10 single point, 8 runs: from 17 s (10 atoms, 840 k-points) to 2.0 min (20 atoms, 504 k-points) on 16 vCPUs, summing to 7.5 min.", "Together these used 5.6 vCPU-hours.", "These runs were for 4 cuts of its faces together."]}}